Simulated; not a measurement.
{"formula": "HgTe", "space_group": "F-43m", "property": "the optical frequencies, with the atoms that move in each", "method": {"name": "lattice dynamics at Γ, starting from the crystal as relaxed in r²SCANh", "program": "our DFT code", "run_in": "r²SCANh", "as_run": ["Our DFT code calculated the vibrations at Γ from displacements in r²SCANh, for the relaxed crystal. No second code here has checked a metal's vibrations in a hybrid."], "in_general": "The harmonic frequencies at the zone centre of the primitive cell are calculated in the ground state's own method and magnetic order, for a metal or an insulator. They leave out the longitudinal shift, anharmonicity and the rest of the zone, so they can't show that a crystal is stable. Against 15 or more crystals' measurements, r²SCAN's and HSE06's highest frequency was typically 2 or 3% off, more if soft. Our DFT code gives the force constants, or VASP the forces on displaced atoms, from which our own scripts take them. The scripts impose the crystal's symmetry and the acoustic sum rule, and find the modes."}, "notes": ["Our DFT code calculated the vibrations at Γ from displacements in r²SCANh, for the relaxed crystal. No second code here has checked a metal's vibrations in a hybrid."], "values": {"lowest_optical_vibration_at_Γ_in_cm⁻¹": 102, "highest_vibration_at_Γ_without_the_longitudinal_shift_in_cm⁻¹": 102}, "structure": {"cell": {"a": 6.551}, "sites": [["Hg", "4a", 0, 0, 0], ["Te", "4c", 0.25, 0.25, 0.25]], "relaxed_in": "r²SCANh", "starting_structure": "a measured one from the Crystallography Open Database"}, "notes_on_the_results": {"notes": ["Optical vibrations at Γ in cm⁻¹: 102 (×3). Its kinetic energy is 61% Te and 39% Hg.", "Each element's frequency in cm⁻¹, if one of its atoms moved in every primitive cell, all in step, with the other atoms held, as a root mean square over sites and directions: Hg 64 and Te 80. The root mean square of all the frequencies at Γ, with the three acoustic ones as zero, is 72 cm⁻¹."]}, "run_times": {"this_calculation": ["Our DFT code, r²SCANh finite-difference Γ-point phonons with their ground state (2 atoms, 14×14×14 k-mesh): 3.3 min on 32 vCPUs (Intel Xeon).", "Our DFT code, r²SCAN single point with band energies, 3 runs (2 atoms, 9×9×9 k-mesh): from 2 s (bands at 2 k-points) to 9 s (bands at 332 k-points) on 4 vCPUs (Intel Xeon), summing to 15 s.", "Together these used 1.8 vCPU-hours."]}}